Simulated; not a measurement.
{"formula": "Sc2NbRh5", "space_group": "Pbam", "property": "plasma frequency and Fermi velocity", "method": {"name": "r²SCAN", "program": "The DFT code and BoltzTraP2 26.3.1", "known_error": "In our tests on 28 metals, its plasma frequencies missed the measured ones by 13% in the median and were mostly too high, most of all in the magnets Fe and FeSn, at 1.7 and 2.6 times the measured."}, "notes": ["BoltzTraP2 interpolated the bands from 980 irreducible k-points. The sums over the Fermi surface are at 300 K, without spin–orbit coupling. The plasma frequency is Drude's, unscreened. All electrons are taken to have one mean free path λ, which isn't calculated. Correlations that make electrons heavier are left out."], "structure": {"cell": {"a": 5.523, "b": 10.578, "c": 4.273}, "sites": [["Sc", "4g", 0.1502, 0.3558, 0], ["Nb", "2b", 0, 0, 0.5], ["Rh", "2d", 0, 0.5, 0.5], ["Rh", "4g", 0.1737, 0.1047, 0], ["Rh", "4h", 0.1088, 0.7638, 0.5]], "relaxed_in": "r²SCAN", "starting_structure": "a calculated one from the Alexandria database"}, "values": {"plasma_frequency_eV": 3.25, "rms_fermi_velocity_1e5_m_per_s": 3.53, "resistivity_times_mean_free_path_1e-16_ohm_m2": 17.7, "lowest_plasma_frequency_eV": 2.8, "highest_plasma_frequency_eV": 3.5, "resistivity_times_mean_free_path_along_best_axis_1e-16_ohm_m2": 15.5, "resistivity_times_mean_free_path_along_worst_axis_1e-16_ohm_m2": 23.0}, "ground_state": {"method": "r²SCAN", "program": "dft", "energy_above_hull_meV_per_atom": 70, "magnetic_order": "none"}, "notes_on_the_results": {"notes": ["The plasma frequency is 3.50 eV along b, 3.40 along a and 2.80 along c, with a root mean square of 3.25. On their own k-mesh, these sums have 0.50 states per eV and atom at the Fermi level.", "The resistivity times λ is 15.5 × 10⁻¹⁶ Ω m² along a, 16.3 along b and 23.0 along c, with a harmonic mean of 17.7."]}, "run_times": {"this_property": ["r²SCAN single point with band energies, 8 runs (16 atoms, 180 k-points): from 16 s (bands at 64 k-points) to 62 s (bands at 320 k-points) on 16 vCPUs (Intel Xeon), summing to 5.5 min.", "BoltzTraP2, band interpolation and Boltzmann transport, 4 runs (16 atoms, 10 bands): from 3 s (64 irreducible k-points) to 6 s (980 irreducible k-points) on 4 vCPUs (AMD EPYC), summing to 15 s.", "Together these used 89 vCPU-minutes."]}}